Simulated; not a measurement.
{"formula": "NaCrSi2O6", "space_group": "C2/c", "property": "the elastic constants, and the bulk, shear and Young's moduli", "method": {"name": "small strains, starting from the crystal as relaxed in revPBE", "program": "our DFT code", "run_in": "revPBE", "as_run": ["Our DFT code strained the relaxed crystal, in revPBE."], "in_general": "The cell is strained slightly along each independent direction, its atoms are relaxed, and the elastic constants are read from the stresses, in the ground state's own method and magnetic order. The moduli are Hill's means for a dense polycrystal at 0 K. They say how a perfect crystal gives at first, and nothing of when it yields or breaks. Our DFT code, VASP or ABINIT gives the forces and stresses, and our own scripts fit the constants to them. Outside our DFT code they also relax the atoms, and they correct VASP's stress for its cutoff."}, "notes": ["Our DFT code strained the relaxed crystal, in revPBE."], "values": {"bulk_modulus_in_GPa": 112, "shear_modulus_in_GPa": 69, "Young's_modulus_in_GPa": 171}, "structure": {"cell": {"a": 9.799, "b": 8.87, "c": 5.37, "beta": 107.72}, "sites": [["Na", "4e", 0, 0.2014, 0.25], ["Cr", "4e", 0, 0.5942, 0.25], ["Si", "8f", 0.2086, 0.091, 0.7696], ["O", "8f", 0.1138, 0.4207, 0.1356], ["O", "8f", 0.1387, 0.2568, 0.7006], ["O", "8f", 0.1491, 0.0071, 0.9921]], "relaxed_in": "revPBE", "starting_structure": "a measured one from the Crystallography Open Database"}, "notes_on_the_results": {"notes": ["Elastic constants in GPa (atoms relaxed under strains of about 1%, x along a and y in the plane of a and b): C₁₁ = 193, C₁₂ = 77.9, C₁₃ = 49.5, C₂₂ = 195, C₂₃ = 58.5, C₃₃ = 257, C₄₄ = 65.0, C₅₅ = 51.8, C₆₆ = 85.4, C₁₅ = 14.3, C₂₅ = 5.4, C₃₅ = 8.5, C₄₆ = −1.4.", "A polycrystal, by Hill's mean: bulk modulus 112 GPa, shear modulus 68.9 GPa, Young's modulus 171 GPa, Poisson's ratio 0.24."]}, "run_times": {"this_calculation": ["Our DFT code, revPBE relaxation in a fixed cell for the elastic constants, 9 runs (20 atoms, 90 k-points, spin-polarised): from 18 s to 55 s (both of those: 5 steps) on 16 vCPUs, summing to 5.4 min."]}}